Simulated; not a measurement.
{"formula": "Cs3NaZn2F9", "space_group": "P-3m1", "property": "relaxed structure and formation energy", "method": {"name": "r²SCAN", "program": "dft", "known_error": "On oxides and halides in our tests, it missed measured formation enthalpies by 0.07 eV per atom and volumes by 1% on average. Its competing phases and elements may have used any of our builds. Put on one zero, their energies agreed within 0.13 meV per atom in nine of ten, but about one magnetic run in fifty ended in another state."}, "notes": ["A learned potential took the relaxation's first steps, and DFT finished it. No distortion of lower symmetry was looked for, except any that an order of spins or orbitals brings, so the crystal may be unstable against one.", "The hull is built from a list of measured and predicted phases of these elements, in the same method. Most of those were relaxed by a learned potential and then loosely by DFT, which in a few left the potential's cell as it was.", "The states at the Fermi level are averaged over about 0.1 eV.", "A label such as Cs1 counts that element's sites, in the structure's order.", "The formation energy is relative to bcc Cs, bcc Na, hcp Zn and F₂ molecules.", "Our list of phases has no other structure of this formula, so none was compared.", "Without a U, r²SCAN can turn an insulating oxide or halide with moments into a metal.", "r²SCAN can give a metal moments that are too large, or that the real one lacks, and can choose the wrong order."], "caution": "Some of these results are doubtful; see the notes after them.", "structure": {"cell": {"a": 6.061, "c": 7.48}, "sites": [["Cs", "1a", 0, 0, 0], ["Cs", "2d", "1/3", "2/3", 0.343], ["Na", "1b", 0, 0, 0.5], ["Zn", "2d", "1/3", "2/3", 0.8422], ["F", "3e", 0.5, 0, 0], ["F", "6i", 0.1801, 0.8199, 0.6929]], "relaxed_in": "r²SCAN", "before_relaxation": {"source": "a calculated one from the Alexandria database", "space_group": "P-3m1", "cell": {"a": 6.171, "c": 7.625}, "sites": [["Cs", "1a", 0, 0, 0], ["Cs", "2d", "1/3", "2/3", 0.3419], ["Na", "1b", 0, 0, 0.5], ["Zn", "2d", "1/3", "2/3", 0.8408], ["F", "3e", 0.5, 0, 0], ["F", "6i", 0.1798, 0.8202, 0.6919]]}}, "values": {"formation_energy_eV_per_atom": -2.674, "energy_above_hull_meV_per_atom": 13, "cohesive_energy_eV_per_atom": 3.61, "band_gap_eV": 0.0, "states_at_fermi_level_per_eV_per_atom": 0.25, "unenhanced_sommerfeld_coefficient_mJ_per_K2_per_mol_of_atoms": 0.6, "density_g_per_cm3": 5.05, "volume_Å3_per_atom": 15.86, "magnetic_order": "ferromagnetic", "kind_of_order_is_decided_in_this_method": false, "net_moment_μB_per_formula_unit": 1.0, "dimensions_of_bonding": 3, "is_polar": false, "nearest_neighbours_Å": {"Zn–F": 1.96, "Na–F": 2.38, "Cs–F": 2.97}, "neighbours": {"Cs1": "12 F (6 at 2.97 and 6 at 3.03 Å) [CsF₁₂ cuboctahedron]", "Cs2": "12 F (6 at 3.05, 3 at 3.07 and 3 at 3.11 Å) [CsF₁₂ cuboctahedron]", "Na": "6 F at 2.38 Å [NaF₆ octahedron]", "Zn": "6 F (3 at 1.96 and 3 at 2.11 Å) [ZnF₆ octahedron]", "F1": "2 Zn at 2.11 Å (180° apart) and 4 Cs (2 at 3.03 and 2 at 3.11 Å)", "F2": "1 Zn at 1.96 Å, 1 Na at 2.38 Å and 4 Cs (1 at 2.97, 2 at 3.05 and 1 at 3.07 Å)"}, "shortest_distances_of_other_pairs_Å": {"Cs–Na": 3.69, "Cs–Zn": 3.69}, "lowest_mixture_of_other_formulas": [{"formula": "Cs2NaZnF6", "space_group": "R-3m", "share_of_atoms": 0.667, "formation_energy_eV_per_atom": -2.635, "structure_is_by_analogy": true}, {"formula": "CsZnF3", "space_group": "R-3m", "share_of_atoms": 0.333, "formation_energy_eV_per_atom": -2.793, "structure_is_from": "our own calculations"}], "energy_above_that_mixture_meV_per_atom": 13}, "notes_on_the_results": {"notes": ["Through its 6 F, Na shares corners with 6 Zn. Through its 6 F, Zn shares corners with 3 Na and 3 Zn (Zn–F–Zn 180°). That count leaves out Cs.", "The magnetic order is undecided, since a rougher run with opposed spins, which are slight within the atomic spheres, ended near or below parallel spins and wasn't followed up.", "Its Fermi level lies about 0.1 eV below a gap of about 6.0 eV, with 1 hole between them for every 15 atoms."]}, "run_times": {"relaxation_and_ground_state": ["The learned potential PET-MAD, first guess at the structure, which DFT may not use (15 atoms): 10 s on 4 vCPUs (AMD EPYC).", "r²SCAN single point, 5 runs (15 atoms): from 11 s (144 k-points, light settings) to 49 s (144 k-points, spin-polarised, light settings) on 4 vCPUs (Intel Xeon), summing to 1.8 min.", "r²SCAN single point, 6 runs: from 10 s (15 atoms, 448 k-points) to 29 s (30 atoms, 72 k-points, spin-polarised, light settings) on 16 vCPUs (Intel Xeon), summing to 1.9 min.", "r²SCAN relaxation (15 atoms, 144 k-points, spin-polarised, 5 steps): 16 s on 16 vCPUs (Intel Xeon).", "r²SCAN single point with band energies, 2 runs (15 atoms, 448 k-points, spin-polarised): 17 s (bands at 117 k-points) and 21 s (bands at 18 k-points) on 16 vCPUs.", "Together these used 53 vCPU-minutes."]}}